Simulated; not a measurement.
{"formula": "Ba2Zr7O16", "space_group": "R-3", "property": "point defect", "of": {"defect": "Al on Zr's site", "site": ["Zr", "18f", 0.0021, 0.3689, 0.8837]}, "method": {"name": "r²SCAN supercell at one k-point, searched from several starting structures in PBEsol, relaxed in VASP, given its energies by single points in our DFT code, corrected for its size, and set against HSE06's band edges", "program": "VASP 6.6.1 for the supercells' structures, with our DFT code for their energies, our DFT code for the band edges and the permittivity, and pydefect 0.10.1 for the correction", "known_error": "Twenty-four acceptors' levels were 0.26 eV from measured ones on average, and mostly too deep; formation energies were 0.5 eV off for Schottky and Frenkel pairs, nearly all in halides, and a like calculation of neutral oxygen vacancies was 0.8 eV off. All those tests but the oxygen vacancies' had VASP's energies for the supercells, and not our DFT code's. The cells weren't relaxed again in our DFT code, which would usually change the energies only slightly. A capture's relaxation and emission peak are more sensitive to that."}, "notes": ["Charges from +1 to −1 were calculated, in a supercell of 75 atoms whose images lie 9.8 Å apart. There, at one mean-value k-point, away from Γ, VASP relaxed twelve defect structures with PBEsol, and then, with r²SCAN, the best at each charge that the defect held. A relaxation stops, often at its first step in the second functional, once it is predicted to gain under 4 meV more in the first or 8 meV in the second, and that gain is counted. One that runs out of steps may have up to 50 meV left. The size correction (after Kumagai and Oba) uses a static permittivity of 21 to 24 by axis. Of two sites it is on the one that is lowest at a charge of −1, by 0.47 eV in PBEsol. Its other charges were started only there, and on another site its levels may differ.", "Each charge's spin was chosen at a k-point that splits degenerate levels, and in PBEsol unless another came close there, so a higher one may be the true one. Only the nearest neighbours are listed, so longer bonds may be left out. HSE06 often makes so wide a gap too narrow, by a few tenths of an eV or, in the widest, by over 2 eV, so levels may lie further from one edge or both than is given, and one just inside the true gap may be missed. The edges' error also passes into the formation energies of charged states, and of those with a shallow or localised carrier.", "The remaining notes are on the crystal's structure and ground state.", "The gap in r²SCAN is typically 20 to 30% too narrow, by our tests."], "caution": "Some of these results are doubtful; see the notes after them.", "values": {"host_band_gap_eV": 5.42, "stable_charges": [0, -1], "further_charges_may_be_stable": true, "transition_levels": [{"charges": "0/-1", "above_valence_band_eV": 1.11, "below_conduction_band_eV": 4.31}], "formation_energy_with_fermi_level_at_valence_band_top_eV": {"0": 2.47, "-1": 3.59}, "formation_energy_with_fermi_level_in_mid_gap_eV": 0.88, "growth_for_these_energies": {"favours_the_defect": "most", "chemical_potentials_from_elements_at_0_K_eV": {"Al": -6.65, "Zr": -9.03}, "in_equilibrium_with": ["the phases into which the crystal would decompose, in its place", "O₂ gas at 1000 K and 1 bar", "solid ZrO₂ from the Materials Project", "solid BaZrO₃ from the Materials Project", "solid Ba₇Al₆₄O₁₀₃ from the Materials Project"]}, "unpaired_electrons": {"0": 1, "-1": 0}, "capture_of_a_carrier": {"charge_before": 0, "captures": "electron", "zero_phonon_line_eV": 4.31, "relaxation_energy_eV": 1.88, "mean_phonon_energy_meV": 50, "huang_rhys_factor": 37.5, "classical_barrier_to_nonradiative_capture_eV": 0.78, "emission_peak_if_radiative_eV": 2.43, "emission_width_at_300_K_eV": 0.84}}, "structure": {"cell": {"a": 6.479, "c": 27.197}, "sites": [["Ba", "6c", 0, 0, 0.3337], ["Zr", "3a", 0, 0, 0], ["Zr", "18f", 0.0021, 0.3689, 0.8837], ["O", "6c", 0, 0, 0.2342], ["O", "6c", 0, 0, 0.4315], ["O", "18f", 0.0054, 0.2693, 0.9551], ["O", "18f", 0.0132, 0.2889, 0.1374]], "relaxed_in": "r²SCAN", "starting_structure": "a calculated one from the Materials Project"}, "ground_state": {"method": "r²SCAN", "program": "our DFT code", "energy_above_hull_meV_per_atom": 34, "magnetic_order": "none"}, "notes_on_the_results": {"notes": ["Aligned by the mean electrostatic potential, HSE06's valence-band top lies 0.71 eV below r²SCAN's, and its conduction-band bottom 0.41 eV above r²SCAN's, whose gap is 4.30 eV with the supercell's settings. Unless it is said below, a deep level stays put while those edges move, so its depth changes by that edge's shift.", "The formation energies and levels are from single points in our DFT code with r²SCAN, at the same k-point, on the structures that VASP relaxed: the perfect cell's and the defect's at charges of +1, 0 and −1. The elements' energies are our DFT code's too, as the chemical potentials are. The structures, the spins, the orbitals that decide which states count and the relaxation that follows a capture are VASP's. So are r²SCAN's own gap and band edges above, and the energy by which the perfect crystal traps a carrier, which therefore compares only roughly with the energies here.", "At a charge of −1, it has 6 O at 1.88 to 2.08 Å, where Zr had 7 O at 2.05 to 2.34 Å (of which 1 O is now 3.17 Å away), and lies 0.3 Å off the site. At a charge of 0, with one unpaired electron and 84% of the atoms' spin on two O, it has 6 O at 1.89 to 2.05 Å, where Zr had 7 O at 2.05 to 2.34 Å (of which 1 O is now 3.13 Å away), and lies 0.3 Å off the site, and one O atom has moved 0.8 Å towards the defect's site. At a charge of +1, with two unpaired electrons and 74% of the atoms' spin on three O, it has 6 O at 1.90 to 2.05 Å, where Zr had 7 O at 2.05 to 2.34 Å (of which 1 O is now 3.09 Å away), and lies 0.4 Å off the site, and one O atom has moved 0.8 Å towards the defect's site.", "These energies put the crystal 34 meV per atom above its competing phases of other formulas, so it is taken as level with them, which narrows the chemical potentials' range or fixes them.", "At a charge of 0 the defect can capture an electron from the conduction-band bottom, which frees 4.31 eV. The atoms then move, by 3.8 amu^½ Å in mass-weighted distance, and give 1.88 eV to phonons, so the emission peaks at 2.43 eV. Of that relaxation, 0.33 eV is the correction for the cell's size, mostly for the ions' polarisation beyond it. The motion and its forces are only those within the cell. By the forces that set off that motion, the phonons' mean energy is 50 meV, and so the Huang–Rhys factor is 38. That makes the band 0.72 eV wide at half its height in the cold, and 0.84 eV at 300 K. The two states' parabolas cross 0.78 eV up, which is the classical barrier to capture without light. Any error in HSE06's gap passes into these energies. Stiff modes rule the phonons' mean energy, so the Huang–Rhys factor is a lower bound. The electron is taken from its band's edge, though by this method it first traps itself in this crystal, by perhaps 0.23 eV, which would lower the zero-phonon line by as much. In our tests in GaN, this method's emission peaks were 0.15 to 0.9 eV too low.", "At a charge of +1, but for the move of the valence-band top to HSE06's, holes are bound hardly more deeply than in the perfect crystal, if at all, and may lie on the host. So that charge isn't counted. Whether a charge more positive than 0 is stable isn't known, since that turns on an energy that this method can't give.", "These numbers aren't settled, and are only for information. With the Fermi level at the valence-band top, the formation energy came out at 1.59 eV at a charge of +1. Counted from the valence-band top, the runs put the level (+1/0) at 0.88 eV.", "O₂ is taken as no richer than at 1000 K and 1 bar, and all else is at 0 K. With the Fermi level less than 1.84 eV below the conduction-band bottom its energy is below zero, so it would form until it had pushed the Fermi level back."]}, "run_times": {"this_property": ["Our DFT code, r²SCAN single point (25 atoms, 32 k-points): 13 s on 4 vCPUs (Intel Xeon Platinum 8259CL).", "Our DFT code, HSE06 single point with band energies (25 atoms, 25 k-points, bands at 4 k-points): 82 s on 16 vCPUs (AMD EPYC).", "Our DFT code, r²SCAN single point with band energies (25 atoms, 81 k-points, bands at 4 k-points): 16 s on 4 vCPUs (AMD EPYC).", "Our DFT code, r²SCAN DFPT Γ-point phonons, permittivity and Born charges with their ground state (25 atoms, 32 k-points, further k-points of its own for the field's response): 55 s on 16 vCPUs (Intel Xeon).", "pydefect, finite-size charge corrections, 13 runs: 2 to 3 s each on 4 vCPUs (AMD EPYC), summing to 29 s.", "Our DFT code, r²SCAN single point, 4 runs (75 atoms, 1 k-point): from 23 s (charged cell) to 65 s on 4 vCPUs (Intel Xeon), summing to 3.1 min.", "Its runs, timed or not, include those on the perfect crystal, and any on an element, but not those behind its hull of competing phases."]}}